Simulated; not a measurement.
{"formula": "Sr2Au3Sn4Ge", "space_group": "P-4m2", "property": "phonon-limited electrical resistivity", "method": {"name": "An attempt at harmonic phonons and their coupling to the electrons by linear response in r²SCAN, without spin–orbit coupling", "program": "dft", "known_error": "In our tests, several metals that have been made had an imaginary phonon in PBEsol, and of the 48 that didn't, three had one in r²SCAN."}, "notes": ["The remaining notes are on the crystal's structure and ground state.", "r²SCAN puts grey tin, the reference for Sn, about 0.1 eV per atom too far below white tin, the metal (against the real difference in Mehl et al., arXiv:2010.07168). So a metal's formation energy can be about 0.1 eV too high for each Sn atom, as our fit to measured intermetallics also finds, with a wide scatter. That changes its energy above the hull only where elemental Sn is a competing phase."], "structure": {"cell": {"a": 4.727, "c": 11.361}, "sites": [["Sr", "2g", 0, 0.5, 0.2436], ["Au", "1a", 0, 0, 0], ["Au", "2g", 0, 0.5, 0.6359], ["Sn", "1c", 0.5, 0.5, 0.5], ["Sn", "1d", 0, 0, 0.5], ["Sn", "2g", 0, 0.5, 0.8707], ["Ge", "1b", 0.5, 0.5, 0]], "relaxed_in": "r²SCAN", "starting_structure": "a calculated one from the Alexandria database"}, "values": {"resistivity_300K_microohm_cm": null}, "ground_state": {"method": "r²SCAN", "program": "dft", "energy_above_hull_meV_per_atom": 32, "magnetic_order": "none"}, "notes_on_the_results": {"notes": ["No value is given. In r²SCAN it has an imaginary harmonic phonon, of 4.0i meV at Γ. The crystal may distort, or be held by its atoms' own motion, or the functional may be wrong. A mode this small can also come from too few k-points. Over the two modes of that frequency, Sn has 42% of the atoms' mean square displacement, Ge 36% and Au 15%. That displacement is 100% in the plane of a and b. Of the mean square motion between Sn and its nearest neighbours (Au and Ge), 1% is along the bonds and the rest across them. Spin–orbit coupling is left out, which may matter with Au."]}, "run_times": {"this_property": ["r²SCAN single point, 2 runs (10 atoms): 12 s (32 k-points) and 46 s (384 k-points) on 4 vCPUs (Intel Xeon).", "r²SCAN relaxation (10 atoms, 144 k-points, 2 steps): 32 s on 4 vCPUs (Intel Xeon).", "r²SCAN DFPT electron–phonon coupling with its ground state, Boltzmann resistivity and Eliashberg equations, stopped early after an imaginary phonon (10 atoms, 243 k-points, 9-point q-mesh): 6.5 min on 60 vCPUs (Intel Xeon).", "Together these used 6.6 vCPU-hours."]}}